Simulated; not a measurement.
{"formula": "ScMg2Zn9", "space_group": "R-3m", "property": "Bader charges", "method": {"name": "r²SCAN, with Bader's analysis of the density", "program": "our DFT code", "known_error": "In our tests on over 100 crystals, our DFT code's and VASP's mean charges of an element differed by 0.01 e in the median, and by about 0.3 e at most, in perchlorates, where our DFT code's match a calculation with all the electrons."}, "notes": ["Sites are numbered by element in the order of the structure's list, and are given only where an element's atoms differ by 0.05 e or more.", "A Bader charge is not an oxidation state: in a salt it's usually smaller, and in an alloy it also counts how the atoms share the space.", "Our own script averages the atoms' charges, and gives any maximum of the density on a bond between two like atoms of a non-metal or metalloid to those atoms.", "Electrons between the atoms, as in an electride, count as an atom's unless the density has a maximum there."], "structure": {"cell": {"a": 5.134, "c": 24.863}, "sites": [["Sc", "3a", 0, 0, 0], ["Mg", "6c", 0, 0, 0.1409], ["Zn", "3b", 0, 0, 0.5], ["Zn", "6c", 0, 0, 0.3333], ["Zn", "18h", 0.1647, 0.8353, 0.2493]], "relaxed_in": "r²SCAN", "starting_structure": "a calculated one from the Alexandria database"}, "values": {"mean_charges_e": {"Sc": 1.51, "Mg": 1.57, "Zn": -0.52}, "charges_of_unlike_sites_e": {"Zn1": -0.71, "Zn2": -0.31, "Zn3": -0.55}, "mean_basin_volumes_Å3": {"Sc": 13.0, "Mg": 6.6, "Zn": 18.1}}, "ground_state": {"method": "r²SCAN", "program": "our DFT code", "energy_above_hull_meV_per_atom": 15, "magnetic_order": "none"}, "run_times": {"this_property": ["Our DFT code, r²SCAN single point with Bader charges (12 atoms, 500 k-points): 31 s on 4 vCPUs (AMD EPYC)."]}}